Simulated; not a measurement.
{"formula": "TiCrAs", "space_group": "P-62m", "property": "electric field gradients and quadrupole couplings", "method": {"name": "r²SCAN", "program": "dft", "known_error": "In our tests on 74 crystals, none a known magnet or with a U, 83 quadrupole couplings lay typically 10% from the measured ones, but small ones can be far off, and in four salts with nearly degenerate d orbitals Fe's Mössbauer splittings were mostly 1.6 to 3 times too large."}, "notes": ["The gradients are for atoms at rest. Vzz is the tensor's principal value of largest size. A coupling is the size of eQVzz/h, for the isotope's tabulated quadrupole moment Q (Stone, IAEA, INDC(NDS)-0833, 2021). A site's number counts its element's sites in the structure's order.", "The gradients are those of the magnetic state, whose order, uneven filling of the orbitals or slight distortion can give a site a gradient or an asymmetry that the structure's symmetry forbids. Where it makes a site's atoms differ, the largest is given. An NQR line leaves out the hyperfine field of that order, which would split it.", "The remaining notes are on the crystal's structure and ground state.", "r²SCAN puts the magnetic metals Cr, Fe and Co too low in energy beside many of their compounds, so one that has been made can seem unstable, most of all where that element is among its competing phases.", "r²SCAN can give a metal moments that are too large, or that the real one lacks, and can choose the wrong order.", "r²SCAN's large moments on Cr made several metals' volumes over 5% too large in our tests."], "caution": "Some of these results are doubtful; see the notes after them.", "structure": {"cell": {"a": 6.491, "c": 3.683}, "sites": [["Ti", "3f", 0.415, 0, 0], ["Cr", "3g", 0.7517, 0, 0.5], ["As", "1a", 0, 0, 0], ["As", "2d", "1/3", "2/3", 0.5]], "relaxed_in": "r²SCAN", "starting_structure": "a calculated one from the Materials Project"}, "values": {"sites": {"Ti": {"Vzz_1e21_V_per_m2": -2.94, "asymmetry": 0.31, "isotope": "49Ti", "quadrupole_coupling_size_MHz": 17.5, "highest_NQR_line_MHz": 3.72}, "Cr": {"Vzz_1e21_V_per_m2": -1.76, "asymmetry": 0.15, "isotope": "53Cr", "quadrupole_coupling_size_MHz": 6.4, "highest_NQR_line_MHz": 3.21}, "As1": {"Vzz_1e21_V_per_m2": -6.76, "asymmetry": 0.0, "Vzz_axis": "along c", "isotope": "75As", "quadrupole_coupling_size_MHz": 50.9, "highest_NQR_line_MHz": 25.4}, "As2": {"Vzz_1e21_V_per_m2": -0.69, "asymmetry": 0.0, "Vzz_axis": "along c", "isotope": "75As", "quadrupole_coupling_size_MHz": 5.22, "highest_NQR_line_MHz": 2.61}}}, "ground_state": {"method": "r²SCAN", "program": "dft", "energy_above_hull_meV_per_atom": 82, "magnetic_order": "ferrimagnetic"}, "notes_on_the_results": {"notes": ["By Löwdin's projections, As1's p orbital along the axis of Vzz holds 1.33 electrons, and the two across it 1.29 each on average; As2's p orbital along the axis of Vzz holds 1.34 electrons, and the two across it 1.33 each on average. These counts move charge from anions to cations, so they compare only between sites with like neighbours, and to about 0.03 electron. In our tests an imbalance of under 0.2 electron followed the gradient poorly.", "At Ti and Cr, a coarser mesh of k-points may change the gradient by up to a quarter, or by 0.04 × 10²¹ V/m² where it is small."]}, "run_times": {"this_property": ["r²SCAN single point with electric field gradients, 2 runs (9 atoms, spin-polarised): 39 s (1,700 k-points) and 69 s (3,718 k-points) on 16 vCPUs (AMD EPYC).", "r²SCAN single point (9 atoms, 896 k-points, spin-polarised): 2.5 min on 4 vCPUs (AMD EPYC).", "Together these used 39 vCPU-minutes."]}}